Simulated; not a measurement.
{"formula": "Sc5RuZn4", "space_group": "P4/mmm", "property": "electric field gradients and quadrupole couplings", "method": {"name": "r²SCAN", "program": "dft", "known_error": "In our tests on 74 crystals, 83 quadrupole couplings of various elements lay typically 10% from the measured ones, and within 25% four times in five, though small ones can be far off."}, "notes": ["The gradients are for atoms at rest. Vzz is the tensor's principal value of largest size. A coupling is the size of eQVzz/h, for the isotope's tabulated quadrupole moment Q (Stone, IAEA, INDC(NDS)-0833, 2021). A site's number counts its element's sites in the structure's order."], "caution": "Some of these results are doubtful; see the notes after them.", "structure": {"cell": {"a": 3.298, "c": 16.595}, "sites": [["Sc", "1a", 0, 0, 0], ["Sc", "2g", 0, 0, 0.2033], ["Sc", "2g", 0, 0, 0.4093], ["Ru", "1d", 0.5, 0.5, 0.5], ["Zn", "2h", 0.5, 0.5, 0.1007], ["Zn", "2h", 0.5, 0.5, 0.3051]], "relaxed_in": "r²SCAN", "starting_structure": "a calculated one from the Open Quantum Materials Database"}, "values": {"sites": {"Sc1": {"Vzz_1e21_V_per_m2": 0.12, "asymmetry": 0.0, "Vzz_axis": "along c", "isotope": "45Sc", "quadrupole_coupling_size_MHz": 0.626, "highest_NQR_line_MHz": 0.134}, "Sc2": {"Vzz_1e21_V_per_m2": -0.28, "asymmetry": 0.0, "Vzz_axis": "along c", "isotope": "45Sc", "quadrupole_coupling_size_MHz": 1.5, "highest_NQR_line_MHz": 0.322}, "Sc3": {"Vzz_1e21_V_per_m2": 0.17, "asymmetry": 0.0, "Vzz_axis": "along c (towards a neighbouring Sc)", "isotope": "45Sc", "quadrupole_coupling_size_MHz": 0.928, "highest_NQR_line_MHz": 0.199}, "Ru": {"Vzz_1e21_V_per_m2": 5.18, "asymmetry": 0.0, "isotope": "101Ru", "quadrupole_coupling_size_MHz": 57.7, "highest_NQR_line_MHz": 17.3}, "Zn1": {"Vzz_1e21_V_per_m2": -0.02}, "Zn2": {"Vzz_1e21_V_per_m2": -0.44, "asymmetry": 0.0, "isotope": "67Zn", "quadrupole_coupling_size_MHz": 1.31, "highest_NQR_line_MHz": 0.392}}}, "ground_state": {"method": "r²SCAN", "program": "dft", "energy_above_hull_meV_per_atom": 3, "magnetic_order": "none"}, "notes_on_the_results": {"notes": ["At Ru, Zn1 and Zn2, a coarser mesh of k-points may change the gradient by up to a quarter, or by 0.04 × 10²¹ V/m² where it is small.", "At Zn1 the asymmetry comes out as 0.00, and 67Zn's coupling and highest NQR line as 0.073 and 0.022 MHz. Only Vzz is given as a value, and it shows only that the gradient is near zero, since in a metal so small a one may be mostly the k-mesh's noise."]}, "run_times": {"this_property": ["r²SCAN single point with electric field gradients (10 atoms, 2,166 k-points): 18 s on 16 vCPUs (AMD EPYC).", "r²SCAN single point with electric field gradients (10 atoms, 1,024 k-points): 37 s on 4 vCPUs (AMD EPYC).", "Together these used 7.3 vCPU-minutes."]}}